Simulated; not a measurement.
{"formula": "La6MnGe2S14", "space_group": "P3", "property": "lattice thermal conductivity", "of": {"temperature_K": 600}, "method": {"name": "the phonons' Boltzmann equation with three-phonon, four-phonon and isotope scattering but none by spins, and wave-like tunnelling between branches, on forces from r²SCAN", "program": "The DFT code, phono3py 4.13 and FourPhonon 1.3, with our own scripts for the force constants", "known_error": "In our test of r²SCAN near 300 K on 7 crystals with such strongly damped phonons, it was typically a factor of 1.4 from the measured value, and mostly too low. None of those was a metal or a magnet, or held hydrogen."}, "notes": ["The crystal is taken as perfectly ordered, and any mixing of its elements on one kind of site, as in a solid solution, would usually lower the conductivity, and greatly if their masses differ widely.", "The conductivity is a mean over directions, for the perfect lattice as it is at 0 K, whether or not that survives to this temperature.", "The force constants were fitted to the forces in 48 randomly displaced supercells, with Born charges found by perturbation theory with PBEsol+U, on the crystal as relaxed in that, with a U of 3.9 eV on Mn.", "The strongest bonds set the cubic forces' share, which says little of a loosely held atom.", "The carriers' medians are weighted by the heat that each mode carries, and that of the free path needn't be the product of the other two. These medians follow whichever modes still carry the heat, so more scattering can raise them.", "Branches are counted from the lowest at each wavevector.", "The phonons' mesh has 275 wavevectors, and a listed mode's share of the heat is that of all its equivalent wavevectors together. The modes nearest Γ also stand for the longer waves that the mesh misses, so their shares, and those of the lowest frequencies, depend on the mesh.", "Tunnelling between branches is in the conductivity, and is left out of the shares of the heat and of the medians.", "An element's sites are numbered in the order in which the structure lists them.", "The heat capacity and the diffusivity too are the vibrations' alone.", "Wavevectors q are in the reciprocal axes of the conventional cell.", "The remaining notes are on the crystal's structure and ground state.", "r²SCAN can choose the wrong magnetic order, or give one to a crystal that really has none."], "caution": "Some of these results are doubtful; see the notes after them.", "values": {"conductivity_W_per_m_K": 1.0, "conductivity_by_axis_W_per_m_K": {"a": 0.98, "b": 0.98, "c": 1.2}, "isotopically_pure_conductivity_W_per_m_K": 1.0, "conductivity_in_100_nm_grains_W_per_m_K": 0.85, "conductivity_by_axis_within_one_100_nm_grain_W_per_m_K": {"a": 0.8, "b": 0.8, "c": 0.95}, "frequency_below_which_heat_is_carried_in_100_nm_grains_cm-1": {"50%": 39, "90%": 71}, "percent_of_heat_by_the_lowest_three_branches_in_100_nm_grains": 83, "lattice_thermal_diffusivity_mm2_per_s": 0.61, "isochoric_heat_capacity_MJ_per_m3_K": 1.71, "heat_carriers": {"median_free_path_nm": 30, "median_speed_km_per_s": 2.5, "median_lifetime_ps": 7.2, "percent_of_heat_capacity_that_carries_half_the_heat": 0.32}, "frequency_below_which_heat_is_carried_cm-1": {"50%": 35, "90%": 65}, "percent_of_heat_by_frequency_cm-1": {"0 to 20": 12, "20 to 30": 23, "30 to 40": 24, "40 to 50": 20, "50 to 60": 9, "60 to 70": 4, "70 to 80": 1, "80 to 90": 1, "90 to 100": 1, "over 100": 4}, "percent_of_heat_by_branch": {"1": 29, "2": 32, "3": 26, "4": 3, "5": 1, "6": 1, "7 to 69": 7}, "modes_that_carry_the_most_heat": [{"branch": 3, "at": "q = (1/5, 0, 0)", "equivalent_wavevectors": 6, "frequency_cm-1": 35, "speed_km_per_s": 4.4, "lifetime_ps": 12, "percent_of_heat": 9.5}, {"branch": 1, "at": "q = (1/5, 0, 0)", "equivalent_wavevectors": 6, "frequency_cm-1": 20, "speed_km_per_s": 2.6, "lifetime_ps": 21, "percent_of_heat": 6.0}, {"branch": 2, "at": "q = (1/5, 0, 0)", "equivalent_wavevectors": 6, "frequency_cm-1": 21, "speed_km_per_s": 2.8, "lifetime_ps": 16, "percent_of_heat": 5.5}, {"branch": 3, "at": "q = (1/5, 0, 1/11)", "equivalent_wavevectors": 6, "frequency_cm-1": 44, "speed_km_per_s": 4.4, "lifetime_ps": 7.0, "percent_of_heat": 4.7}, {"branch": 3, "at": "q = (0, 1/5, 1/11)", "equivalent_wavevectors": 6, "frequency_cm-1": 43, "speed_km_per_s": 4.4, "lifetime_ps": 6.8, "percent_of_heat": 4.6}, {"branch": 2, "at": "q = (0, 1/5, 1/11)", "equivalent_wavevectors": 6, "frequency_cm-1": 25, "speed_km_per_s": 2.7, "lifetime_ps": 16, "percent_of_heat": 4.0}, {"branch": 3, "at": "q = (0, 0, 1/11)", "equivalent_wavevectors": 2, "frequency_cm-1": 24, "speed_km_per_s": 4.6, "lifetime_ps": 17, "percent_of_heat": 3.4}, {"branch": 1, "at": "q = (0, 1/5, 1/11)", "equivalent_wavevectors": 6, "frequency_cm-1": 23, "speed_km_per_s": 2.5, "lifetime_ps": 14, "percent_of_heat": 3.0}], "heat_capacity_weighted_anharmonic_linewidth_percent_of_frequency": 5.3, "cubic_forces_at_classical_thermal_displacements_percent_of_harmonic": 24, "four_phonon_percent_of_heat_carrying_phonons_scattering": 8, "tunnelling_percent_of_conductivity": 26}, "structure": {"cell": {"a": 10.392, "c": 5.843}, "sites": [["La", "3d", 0.1245, 0.3567, 0], ["La", "3d", 0.3563, 0.2307, 0.5061], ["Mn", "1a", 0, 0, 0.2395], ["Ge", "1b", "1/3", "2/3", 0.5827], ["Ge", "1c", "2/3", "1/3", 0.0909], ["S", "1b", "1/3", "2/3", 0.2103], ["S", "1c", "2/3", "1/3", 0.7178], ["S", "3d", 0.0864, 0.2436, 0.4753], ["S", "3d", 0.1089, 0.5883, 0.732], ["S", "3d", 0.2435, 0.1595, 0], ["S", "3d", 0.5216, 0.1084, 0.2381]], "relaxed_in": "r²SCAN", "starting_structure": "a guess, made by putting other elements into another crystal's structure, and relaxing or resizing it with learned potentials"}, "ground_state": {"method": "r²SCAN", "program": "dft", "energy_above_hull_meV_per_atom": 0, "magnetic_order": "antiferromagnetic"}, "notes_on_the_results": {"notes": ["The forces are those of the antiferromagnetic state that was calculated, at 0 K. Its spins then have less symmetry than the crystal, so the fit averages the force constants over their domains, and misses the harmonic forces by 0.4%. Heat that the spins carry is left out, and so is their scattering of phonons. That scattering would lower the lattice's part, above all where the spins are disordered. In our test at 300 K, MnF₂, MnO and MnTe, and NiO and Fe₂O₃ with a U, came out at 0.7 to 1.4 times their measured conductivities, but Cr₂O₃ at 3.4 times.", "The conductivity would be 6% higher without four-phonon scattering, and unchanged in the relaxation-time approximation.", "Our own correction for the longest sound waves, which phono3py's mesh samples poorly, gives 15% of the conductivity.", "The grains' walls are taken to scatter every phonon. The conductivity in grains includes 0.27 W/(m K) of tunnelling, which was calculated again with the walls' scattering added to the modes' widths. The values by axis within one grain include tunnelling.", "Tunnelling isn't calculated again for the mean values without four-phonon scattering and with one isotope of each element, but is held at 0.27 W/(m K).", "By the fitted force constants, the lowest optical mode at Γ is 54 cm⁻¹, moving the atoms mostly perpendicular to c, with 84% of its kinetic energy on La (43% on La1 and 42% on La2) and 15% on S; and the lowest mode of the waves that double the cell, at M, is 43 cm⁻¹, moving the atoms mostly perpendicular to c, with 69% of its kinetic energy on La (43% on La1 and 27% on La2) and 22% on S. A mode can be low because its atoms are heavy, so these shares needn't show which atom is held most loosely.", "At 600 K its phonons are strongly damped. Heat then also shifts their frequencies, which is left out, and can change the value by a third or more.", "A separate calculation of its harmonic spectrum, by frozen waves, found no imaginary mode at its own wavevectors.", "The remaining notes are on the crystal's structure and ground state.", "Without a U, the gap in r²SCAN of a compound with moments on an open d shell can be several times too narrow."]}, "run_times": {"this_property": ["Drawing of randomly displaced supercells: 4 s on 4 vCPUs (AMD EPYC).", "r²SCAN single point, 50 runs (spin-polarised): from 50 s (138 atoms, 2 k-points) to 4.3 min (230 atoms, 4 k-points) on 16 vCPUs (AMD EPYC), summing to 1.7 h.", "r²SCAN single point, 2 runs (230 atoms, 2×2×2 k-mesh, spin-polarised): 5.8 to 6.7 min each on 32 vCPUs (Intel Xeon).", "PBEsol+U single point, 2 runs (46 atoms, spin-polarised): 32 s (12 k-points) and 68 s (48 k-points) on 16 vCPUs (AMD EPYC).", "PBEsol+U relaxation (46 atoms, 12 k-points, spin-polarised, 6 steps): 53 s on 16 vCPUs (AMD EPYC).", "PBEsol+U single point with band energies, 3 runs (46 atoms, 48 k-points, spin-polarised): from 2.8 min (bands at 30 k-points) to 3.5 min (bands at 61 k-points) on 16 vCPUs (AMD EPYC), summing to 9.1 min.", "PBEsol+U DFPT permittivity and Born charges with their ground state (46 atoms, 3×3×3 k-mesh, further k-points of its own for the field's response, spin-polarised): 6.8 min on 16 vCPUs (AMD EPYC).", "phono3py and FourPhonon, phonon Boltzmann transport with three-phonon scattering and randomly sampled four-phonon processes, after a fit of force constants to given forces (23 atoms, 275 three-phonon q-points): 11 min on 16 vCPUs (AMD EPYC).", "Together these used 41 vCPU-hours."]}}